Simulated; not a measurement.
{"formula": "La2S3", "space_group": "Pnma", "property": "point defect", "of": {"defect": "interstitial H"}, "method": {"name": "r²SCAN+rVV10 supercell at one k-point, searched from several starting structures in PBEsol, corrected for its size, and set against HSE06's band edges", "program": "VASP 6.6.1, with our DFT code for the band edges and the permittivity, and pydefect 0.10.1 for the correction", "known_error": "Hydrogen's levels were 0.07 eV from measured ones on average in eight semiconductors; formation energies were 0.5 eV off for Schottky and Frenkel pairs, nearly all in halides, and a like calculation of neutral oxygen vacancies was 0.8 eV off."}, "notes": ["Charges from +1 to −1 were calculated, in a supercell of 80 atoms whose images lie 11.2 Å apart. There, at one mean-value k-point, away from Γ, VASP relaxed twelve defect structures with PBEsol, and then, with r²SCAN+rVV10, the best at each charge that the defect held. A relaxation stops, often at its first step in the second functional, once it is predicted to gain under 4 meV more in the first or 8 meV in the second, and that gain is counted. One that runs out of steps may have up to 50 meV left. The size correction (after Kumagai and Oba) uses a static permittivity of 18 to 20 by axis.", "Only its likeliest places were calculated, so a lower one may have been missed. Only the nearest neighbours are listed, so longer bonds may be left out.", "The remaining notes are on the crystal's structure and ground state.", "The gap in r²SCAN+rVV10 is typically 20 to 30% too narrow, by our tests."], "caution": "Some of these results are doubtful; see the notes after them.", "structure": {"cell": {"a": 7.587, "b": 4.15, "c": 15.844}, "sites": [["La", "4c", 0.145, 0.25, 0.2045], ["La", "4c", 0.2645, 0.25, 0.9558], ["S", "4c", 0.0103, 0.25, 0.3903], ["S", "4c", 0.1462, 0.25, 0.7802], ["S", "4c", 0.3714, 0.25, 0.567]], "relaxed_in": "r²SCAN+rVV10", "starting_structure": "a measured one from the Crystallography Open Database"}, "values": {"host_band_gap_eV": 1.73, "stable_charges": [1, -1], "transition_levels": [{"charges": "+1/-1", "above_valence_band_eV": 1.37, "below_conduction_band_eV": 0.35}], "formation_energy_with_fermi_level_at_valence_band_top_eV": {"+1": -0.16, "-1": 2.59}, "formation_energy_with_fermi_level_in_mid_gap_eV": 0.7, "growth_for_these_energies": {"favours_the_defect": "most", "chemical_potentials_from_elements_at_0_K_eV": {"H": -0.71}, "in_equilibrium_with": ["H₂ gas at 1000 K and 1 bar"]}}, "ground_state": {"method": "r²SCAN+rVV10", "program": "our DFT code", "energy_above_hull_meV_per_atom": 0, "magnetic_order": "none"}, "notes_on_the_results": {"notes": ["Aligned by the mean electrostatic potential, HSE06's valence-band top lies 0.32 eV below r²SCAN+rVV10's, and its conduction-band bottom 0.12 eV above r²SCAN+rVV10's, whose gap is 1.29 eV with the supercell's settings. Unless it is said below, a deep level stays put while those edges move, so its depth changes by that edge's shift.", "The level (+1/−1) takes more than one electron at once (negative U), and there the charge 0 lies 0.33 eV higher by a hydrogen-like estimate.", "At a charge of +1, it has 1 S at 1.39 Å. At a charge of −1, it has 3 La at 2.36 Å and 3 S at 2.86 Å.", "Much of the conduction-band bottom lies on La, whose 4f levels r²SCAN+rVV10 misplaces, so the defect's levels are less sure than usual.", "H₂ is taken as no richer than at 1000 K and 1 bar, and all else is at 0 K. Steam and hydrogen's other gaseous compounds are counted only as solids at 0 K, so in a crystal that hydrogen reduces easily the true formation energy is higher. With the Fermi level less than 0.16 eV above the valence-band top its energy is below zero, so it would form until it had pushed the Fermi level back.", "The remaining notes are on the crystal's structure and ground state.", "Learned potentials relaxed some other structures of this formula and put them higher, and DFT didn't calculate them, so one may still be lower."]}, "run_times": {"this_property": ["Our DFT code, r²SCAN single point, 2 runs (20 atoms): 29 s (24 k-points) and 52 s (80 k-points) on 4 vCPUs (AMD EPYC).", "Our DFT code, r²SCAN single point with band energies (20 atoms, 24 k-points, bands at 44 k-points): 15 s on 16 vCPUs (AMD EPYC).", "Our DFT code, r²SCAN single point with band energies (20 atoms, 24 k-points, bands at 4 k-points): 21 s on 4 vCPUs (AMD EPYC).", "Our DFT code, HSE06 single point with band energies (20 atoms, 30 k-points, bands at 1 k-point): 2.1 min on 32 vCPUs (AMD EPYC).", "Our DFT code, r²SCAN single point with band energies (20 atoms, 40 k-points, bands at 4 k-points): 22 s on 4 vCPUs (AMD EPYC).", "Our DFT code, r²SCAN DFPT Γ-point phonons, permittivity and Born charges with their ground state (20 atoms, 40 k-points, further k-points of its own for the field's response): 1.7 min on 16 vCPUs (AMD EPYC).", "pydefect, finite-size charge corrections, 12 runs: 2 to 3 s each on 4 vCPUs, summing to 25 s.", "Its runs, timed or not, include those on the perfect crystal, and any on an element, but not those behind its hull of competing phases."]}}